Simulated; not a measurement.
{"formula": "EuScAs", "space_group": "I4/mmm", "property": "electric field gradients and quadrupole couplings", "method": {"name": "r²SCAN", "program": "dft", "known_error": "In our tests on 74 crystals, none a known magnet or with a U, 83 quadrupole couplings lay typically 10% from the measured ones, but small ones can be far off, and in four salts with nearly degenerate d orbitals Fe's Mössbauer splittings were mostly 1.6 to 3 times too large."}, "notes": ["The gradients are for atoms at rest. Vzz is the tensor's principal value of largest size. A coupling is the size of eQVzz/h, for the isotope's tabulated quadrupole moment Q (Stone, IAEA, INDC(NDS)-0833, 2021).", "Spin–orbit coupling is left out, which can move the gradients at and beside Eu. In our tests it moved some heavy elements' by next to nothing, and Bi's in Bi₂Se₃ by over half.", "We haven't compared a gradient at Eu with measurement, so the known error doesn't cover it.", "The gradients are those of the magnetic state, whose order, uneven filling of the orbitals or slight distortion can give a site a gradient or an asymmetry that the structure's symmetry forbids. Where it makes a site's atoms differ, the largest is given. An NQR line leaves out the hyperfine field of that order, which would split it.", "The remaining notes are on the crystal's structure and ground state.", "r²SCAN can make the volume of a compound of divalent Eu 5% too small.", "r²SCAN can give a metal moments that are too large, or that the real one lacks, and can choose the wrong order."], "caution": "Some of these results are doubtful; see the notes after them.", "structure": {"cell": {"a": 4.316, "c": 15.817}, "sites": [["Eu", "4e", 0, 0, 0.1785], ["Sc", "4c", 0, 0.5, 0], ["As", "4e", 0, 0, 0.3801]], "relaxed_in": "r²SCAN", "starting_structure": "a guess, made by putting other elements into another crystal's structure, and relaxing or resizing it with learned potentials"}, "values": {"sites": {"Eu": {"Vzz_1e21_V_per_m2": -2.17, "asymmetry": 0.0, "isotope": "151Eu", "quadrupole_coupling_size_MHz": 47.4, "highest_NQR_line_MHz": 14.2}, "Sc": {"Vzz_1e21_V_per_m2": 1.17, "asymmetry": 0.91, "isotope": "45Sc", "quadrupole_coupling_size_MHz": 6.22, "highest_NQR_line_MHz": 1.21}, "As": {"Vzz_1e21_V_per_m2": -0.64, "asymmetry": 0.0, "Vzz_axis": "along c (towards a neighbouring Eu)", "isotope": "75As", "quadrupole_coupling_size_MHz": 4.79, "highest_NQR_line_MHz": 2.4}}}, "ground_state": {"method": "r²SCAN", "program": "dft", "energy_above_hull_meV_per_atom": 0, "magnetic_order": "ferromagnetic"}, "notes_on_the_results": {"notes": ["By Löwdin's projections, As's p orbital along the axis of Vzz holds 1.35 electrons, and the two across it 1.33 each on average. These counts move charge from anions to cations, so they compare only between sites with like neighbours, and to about 0.03 electron. In our tests an imbalance of under 0.2 electron followed the gradient poorly.", "At Eu and Sc, a coarser mesh of k-points may change the gradient by up to a quarter, or by 0.04 × 10²¹ V/m² where it is small.", "Where the asymmetry is near 1, Vzz's sign and axis say little.", "The remaining notes are on the crystal's structure and ground state.", "r²SCAN puts europium's filled 4f states too high, which often closes a gap, and then makes its magnetic order unreliable. In that functional the crystal's electrons nearly fill whole bands, so the real one may well be a semiconductor."]}, "run_times": {"this_property": ["r²SCAN single point with electric field gradients, 2 runs (6 atoms, spin-polarised): 45 s (1,600 k-points) and 59 s (2,700 k-points) on 16 vCPUs (Intel Xeon).", "r²SCAN single point (6 atoms, 576 k-points, spin-polarised): 42 s on 4 vCPUs (Intel Xeon).", "Together these used 31 vCPU-minutes."]}}